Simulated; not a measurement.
{"formula": "CaAl4O7", "space_group": "Pmn2_1", "property": "band gap", "method": {"name": "HSE06, without phonons or spin–orbit coupling, but for the values that name the coupling", "program": "dft"}, "notes": ["Coordinates of k are in the reciprocal axes of the conventional cell."], "values": {"band_gap_eV": 5.57, "gap_type": "indirect", "valence_top_at": "zone-boundary point k = (0.5, 0.5, 0.5)", "conduction_bottom_at": "Γ", "least_direct_gap_eV": 5.83, "least_direct_gap_at": "Γ", "band_gap_with_spin_orbit_eV": 5.56}, "structure": {"cell": {"a": 12.684, "b": 5.12, "c": 4.906}, "sites": [["Ca", "2a", 0, 0.1583, 0], ["Al", "4b", 0.1191, 0.6723, 0.3609], ["Al", "4b", 0.2487, 0.1747, 0.3476], ["O", "2a", 0, 0.7952, 0.2428], ["O", "4b", 0.1323, 0.3427, 0.2716], ["O", "4b", 0.1339, 0.7286, 0.706], ["O", "4b", 0.2233, 0.8588, 0.2026]], "relaxed_in": "r²SCAN", "starting_structure": "a calculated one from the Alexandria database"}, "ground_state": {"method": "r²SCAN", "program": "dft", "energy_above_hull_meV_per_atom": 113, "band_gap_eV": 4.59, "magnetic_order": "none"}, "notes_on_the_results": {"notes": ["The gap with spin–orbit coupling is HSE06's, less the 0.01 eV that the coupling takes from the gap in r²SCAN on this structure.", "The remaining notes are on the crystal's structure and ground state.", "Another structure of this formula, a measured one (COD 3500014) in space group C2/c, lies 110 meV per atom below the crystal."], "on_the_method": {"known_error": "In our tests on crystals other than halides to which it gave 4 to 6 eV, HSE06 missed 14 measured band gaps by 0.4 eV on average, nearly always too narrow, and 28 edges of absorption by as much, either way."}}, "run_times": {"this_property": ["HSE06 single point with band energies (24 atoms, 18 k-points, bands at 6 k-points): 19 s on 16 vCPUs (AMD EPYC).", "r²SCAN+SOC single point with band energies (24 atoms, 32 k-points, with a search for the band edges over many further k-points): 47 s on 16 vCPUs (AMD EPYC).", "Together these used 18 vCPU-minutes.", "Of these, the runs added for a study of the band edges with spin–orbit coupling (methods run: r²SCAN+SOC) used 13 vCPU-minutes.", "A calculation may also rest on runs that weren't added for it."]}}